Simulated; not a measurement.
{"series": "Ions by the loss of PF3 from Ru(PF3)ₙ, in the gas", "what_changes": "the number of PF3 ligands, n", "about": "These values are gathered from the members' own records, and the series may have further members that aren't given here. A pair of members is compared in the methods that have both. The methods disagree on it if two put it in opposite orders, each by more than any stated margin, and it's otherwise too close to tell if one is within that margin. Signs are counted likewise. A percentage is null where the mean size is within the margin. Agreement between methods doesn't show that they're right.", "quantities": [{"quantity": "the threshold at 0 K of dissociative attachment, with the electron on what is lost, in eV", "methods_and_checks": ["A threshold is the least energy that an electron has to bring for the parts at rest, with no barrier or resonance calculated, and a negative one means that the step gives out energy. Single points in PySCF, in a triple-zeta basis with diffuse functions (quadruple zeta for CCSD(T)), on ωB97X-D3(BJ) structures, with a shared spin–orbit shift and, unless the value is vertical, zero-point energy. A member may never have been made. Each ion has the lowest form that any start reached. Other isomers weren't searched for, and may lie lower. Thresholds of attachment aren't checked against measurements."], "members": [{"member": "e⁻ + Ru(PF3)2 → Ru(PF3) + PF3⁻", "note": "The methods disagree on the spin of Ru(PF3)2: the singlet is lower in r²SCAN-D4 and B2GP-PLYP-D3(BJ), by up to 0.31 eV. The relaxed Ru(PF3)2 is taken as the triplet in every method.", "ωB97M-V": 1.88, "PBE0-D3(BJ)": 1.93, "r²SCAN-D4": 2.04, "B2GP-PLYP-D3(BJ)": 2.09}, {"member": "e⁻ + Ru(PF3)3 → Ru(PF3)2 + PF3⁻", "note": "The methods disagree on the spin of Ru(PF3)2: the singlet is lower in r²SCAN-D4 and B2GP-PLYP-D3(BJ), by up to 0.31 eV. The relaxed Ru(PF3)2 is taken as the triplet in every method. The triplet of Ru(PF3)3 lies too close to its singlet to be sure of its spin.", "ωB97M-V": 1.91, "PBE0-D3(BJ)": 1.9, "r²SCAN-D4": 1.98, "B2GP-PLYP-D3(BJ)": 2.39}, {"member": "e⁻ + Ru(PF3)4 → Ru(PF3)3 + PF3⁻", "note": "The triplet of Ru(PF3)3 lies too close to its singlet to be sure of its spin.", "ωB97M-V": 2.16, "PBE0-D3(BJ)": 2.13, "r²SCAN-D4": 2.1, "B2GP-PLYP-D3(BJ)": 2.36}, {"member": "e⁻ + Ru(PF3)5 → Ru(PF3)4 + PF3⁻", "ωB97M-V": 2.2, "PBE0-D3(BJ)": 2.13, "r²SCAN-D4": 2.08, "B2GP-PLYP-D3(BJ)": 2.39}], "agreement": {"margin": 0.05, "all methods": {"on_each_member's_sign": {"agree": 4, "disagree": 0}, "on_each_pair's_order": {"agree": 1, "disagree": 1, "too_close_to_tell": 4}}, "PBE0-D3(BJ) against ωB97M-V": {"on_each_member's_sign": {"agree": 4, "disagree": 0}, "on_each_pair's_order": {"agree": 4, "disagree": 0, "too_close_to_tell": 2}, "mean_difference": -0.015, "mean_absolute_difference_as_percent_of_the_mean_size": 2.0, "mean_absolute_difference_in_changes_between_members_as_percent_of_their_mean_size": 31.4}, "r²SCAN-D4 against ωB97M-V": {"on_each_member's_sign": {"agree": 4, "disagree": 0}, "on_each_pair's_order": {"agree": 3, "disagree": 0, "too_close_to_tell": 3}, "mean_difference": 0.0125, "mean_absolute_difference_as_percent_of_the_mean_size": 5.0, "mean_absolute_difference_in_changes_between_members_as_percent_of_their_mean_size": 80.2}, "B2GP-PLYP-D3(BJ) against ωB97M-V": {"on_each_member's_sign": {"agree": 4, "disagree": 0}, "on_each_pair's_order": {"agree": 2, "disagree": 0, "too_close_to_tell": 4}, "mean_difference": 0.27, "mean_absolute_difference_as_percent_of_the_mean_size": 13.3, "mean_absolute_difference_in_changes_between_members_as_percent_of_their_mean_size": 72.7}}}, {"quantity": "the threshold at 0 K of dissociative ionisation, in eV", "methods_and_checks": ["A threshold is the least energy that an electron has to bring for the parts at rest, with no barrier or resonance calculated, and a negative one means that the step gives out energy. Single points in PySCF, in a triple-zeta basis with diffuse functions (quadruple zeta for CCSD(T)), on ωB97X-D3(BJ) structures, with a shared spin–orbit shift and, unless the value is vertical, zero-point energy. A member may never have been made. Each ion has the lowest form that any start reached. Other isomers weren't searched for, and may lie lower. The check that follows covers only the members that are marked as within it. On 16 measured thresholds of dissociative ionisation (of halomethanes, three hydrides and three carbonyls), ωB97M-V is off by a mean of 0.25 eV (2.1%), which passes the limit of 3% that was set beforehand, as do its trends."], "members": [{"member": "e⁻ + Ru(PF3)3 → Ru(PF3)2⁺ + PF3 + 2 e⁻", "note": "The triplet of Ru(PF3)3 lies too close to its singlet to be sure of its spin.", "ωB97M-V": 8.67, "PBE0-D3(BJ)": 8.87, "r²SCAN-D4": 8.98, "B2GP-PLYP-D3(BJ)": 9.26}, {"member": "e⁻ + Ru(PF3)4 → Ru(PF3)3⁺ + PF3 + 2 e⁻", "ωB97M-V": 9.04, "PBE0-D3(BJ)": 9.23, "r²SCAN-D4": 9.31, "B2GP-PLYP-D3(BJ)": 9.68}, {"member": "e⁻ + Ru(PF3)5 → Ru(PF3)4⁺ + PF3 + 2 e⁻", "ωB97M-V": 9.23, "PBE0-D3(BJ)": 9.36, "r²SCAN-D4": 9.41, "B2GP-PLYP-D3(BJ)": 9.86}], "agreement": {"margin": 0.05, "all methods": {"on_each_member's_sign": {"agree": 3, "disagree": 0}, "on_each_pair's_order": {"agree": 3, "disagree": 0}}, "PBE0-D3(BJ) against ωB97M-V": {"on_each_member's_sign": {"agree": 3, "disagree": 0}, "on_each_pair's_order": {"agree": 3, "disagree": 0}, "mean_difference": 0.173, "mean_absolute_difference_as_percent_of_the_mean_size": 1.9, "mean_absolute_difference_in_changes_between_members_as_percent_of_their_mean_size": 12.5}, "r²SCAN-D4 against ωB97M-V": {"on_each_member's_sign": {"agree": 3, "disagree": 0}, "on_each_pair's_order": {"agree": 3, "disagree": 0}, "mean_difference": 0.253, "mean_absolute_difference_as_percent_of_the_mean_size": 2.8, "mean_absolute_difference_in_changes_between_members_as_percent_of_their_mean_size": 23.2}, "B2GP-PLYP-D3(BJ) against ωB97M-V": {"on_each_member's_sign": {"agree": 3, "disagree": 0}, "on_each_pair's_order": {"agree": 3, "disagree": 0}, "mean_difference": 0.62, "mean_absolute_difference_as_percent_of_the_mean_size": 6.9, "mean_absolute_difference_in_changes_between_members_as_percent_of_their_mean_size": 8.9}}}, {"quantity": "the threshold at 0 K of dissociative attachment, with the electron on what remains, in eV", "methods_and_checks": ["A threshold is the least energy that an electron has to bring for the parts at rest, with no barrier or resonance calculated, and a negative one means that the step gives out energy. Single points in PySCF, in a triple-zeta basis with diffuse functions (quadruple zeta for CCSD(T)), on ωB97X-D3(BJ) structures, with a shared spin–orbit shift and, unless the value is vertical, zero-point energy. A member may never have been made. Each ion has the lowest form that any start reached. Other isomers weren't searched for, and may lie lower. Thresholds of attachment aren't checked against measurements."], "members": [{"member": "e⁻ + Ru(PF3)3 → Ru(PF3)2⁻ + PF3", "note": "The triplet of Ru(PF3)3 lies too close to its singlet to be sure of its spin.", "ωB97M-V": -0.36, "PBE0-D3(BJ)": -0.21, "r²SCAN-D4": -0.15, "B2GP-PLYP-D3(BJ)": -0.16}, {"member": "e⁻ + Ru(PF3)4 → Ru(PF3)3⁻ + PF3", "ωB97M-V": -0.74, "PBE0-D3(BJ)": -0.62, "r²SCAN-D4": -0.65, "B2GP-PLYP-D3(BJ)": -0.63}, {"member": "e⁻ + Ru(PF3)5 → Ru(PF3)4⁻ + PF3", "ωB97M-V": -1.06, "PBE0-D3(BJ)": -1.0, "r²SCAN-D4": -1.05, "B2GP-PLYP-D3(BJ)": -0.95}], "agreement": {"margin": 0.05, "all methods": {"on_each_member's_sign": {"agree": 3, "disagree": 0}, "on_each_pair's_order": {"agree": 3, "disagree": 0}}, "PBE0-D3(BJ) against ωB97M-V": {"on_each_member's_sign": {"agree": 3, "disagree": 0}, "on_each_pair's_order": {"agree": 3, "disagree": 0}, "mean_difference": 0.11, "mean_absolute_difference_as_percent_of_the_mean_size": 15.3, "mean_absolute_difference_in_changes_between_members_as_percent_of_their_mean_size": 12.9}, "r²SCAN-D4 against ωB97M-V": {"on_each_member's_sign": {"agree": 3, "disagree": 0}, "on_each_pair's_order": {"agree": 3, "disagree": 0}, "mean_difference": 0.103, "mean_absolute_difference_as_percent_of_the_mean_size": 14.4, "mean_absolute_difference_in_changes_between_members_as_percent_of_their_mean_size": 28.6}, "B2GP-PLYP-D3(BJ) against ωB97M-V": {"on_each_member's_sign": {"agree": 3, "disagree": 0}, "on_each_pair's_order": {"agree": 3, "disagree": 0}, "mean_difference": 0.14, "mean_absolute_difference_as_percent_of_the_mean_size": 19.4, "mean_absolute_difference_in_changes_between_members_as_percent_of_their_mean_size": 12.9}}}]}